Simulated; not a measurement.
{"property": "adsorption energy", "adsorbate": "EtNH2", "adsorbate_name": "ethylamine", "adsorbate_formula": "C2H7N", "surface": "bare Ir(111)", "series": ["Adsorption of ammonia and the primary amines, RNH2, on bare Ir(111), changing the group R", "Adsorption of ethyl compounds, EtX, on bare Ir(111), changing the head group X", "Adsorption of EtNH2 on the close-packed faces of bare metals, changing the metal"], "definition": "The energy of the slab with one adsorbate, less those of the relaxed clean slab and the free adsorbate, so that a negative one means binding. It has no zero-point, thermal or spin–orbit term.", "method": "Plane-wave PAW DFT, with a dipole correction and Gaussian smearing of 0.2 eV, extrapolated to none. r²SCAN+rVV10 relaxed the slabs at a cutoff of 570 eV with a shifted 2×2 mesh, and their energies are single points with a shifted 3×3 mesh. rev-vdW-DF2 and vdW-DF2 each relaxed the lowest structure and its references again, with no search of its own (so a looser form may be lower in it) and with the slab scaled to its own lattice, at 510 eV (570 for vdW-DF2). The free adsorbate is in a box, at Γ with 0.01 eV of smearing, relaxed from a conformer that the learned potential OrbMol chose. The DFT code's cutoffs are the middle of a smooth edge, and its single points have its search for lower electronic states. The slab's runs have no spin.", "slab": "The slab was cut from the bulk crystal, with 4 atomic layers. The lowest 2 are held at the bulk's places. Its cell has 64 Ir, and one adsorbate on one side, which is 0.98 per nm².", "search": "The learned potential PET-MAD with D3 and another learned potential proposed poses from 240 starts and 48 further moves. DFT took a few steps in 7 trials, and went on to relax 4. The search was for the whole molecule, and didn't look for its reactions, whose products may lie much lower. Starts were put in contact, so a barrier may lie between the gas and a structure here.", "known_errors": "Against 16 measured energies of NH₃ and small organic molecules on Cu, Ag, Au and Pt, r²SCAN+rVV10 failed our check. It missed them by 0.22 eV on average (31% of their mean), always binding too strongly, and changes between like cases by 0.22 eV (42%). The other methods' errors in the energies were 11% in rev-vdW-DF2, 34% in vdW-DF2 and 55% in RPBE (4 cases). Against the RPA on its own structures, on Cu, Ru, Mo and TiN, r²SCAN+rVV10 bound molecules more strongly by 0.42 eV on average (44%, in 38 cases), and atoms and radicals by 0.45 eV (12%, in 17). rev-vdW-DF2 did so by 21% and 13%. In 70 random cases, two searches that were at least as thorough as this one differed by over 0.05 eV in five (by up to 1.2 eV, or about 50%), and in a sixth only one of them found a minimum with the molecule whole. So a lower structure is missed in a few per cent or more. In 25 cases, 1.3 to 2 times the area moved the energy by 0.02 eV on average (1%), and 0.19 at most. On ten metallic faces two more held layers moved CO's and O's energies by 0.06 eV on average (2%), and by 0.13 at most. ", "adsorption_energy_eV": {"r²SCAN+rVV10": -1.73, "rev-vdW-DF2": -1.53}, "log10_of_the_desorption_rate_per_s": {"about": "Only an estimate, which takes the binding energy for the barrier. Its prefactor of 1e16 per second is assumed, and could be off by two or three powers of ten. Each 0.1 eV of error in the energy is about another, and r²SCAN+rVV10 mostly binds too strongly, so the true rate is probably higher, and may lie outside the range. A reaction may come first.", "150 °C": {"r²SCAN+rVV10": -5, "range_over_the_functionals": [-5, 2]}, "300 °C": {"r²SCAN+rVV10": 1, "range_over_the_functionals": [1, 6]}}, "in_r²SCAN+rVV10": {"geometry": {"about": "A bond here is a distance within 0.4 Å of the sum of two covalent radii, or 0.3 Å with H.", "binding": "Its N is bonded to 1 Ir of the surface.", "bonds_to_the_surface": {"adsorbate N (which had bonds to 1 C and 2 H) to surface Ir": {"ang": [2.14], "bond_index_ICOBI": [0.41]}}, "height_of_its_lowest_N_over_the_outermost_Ir_ang": 2.22, "its_most_changed_bonds_free_and_adsorbed_ang": {"C–N": [[1.464, 1.482]]}, "angles_free_and_adsorbed_deg": {"at its bonded N": [[106.4, 109.8, 110.5], [106.5, 109.7, 109.8]]}, "largest_move_in_the_slab_but_for_H_ang": {"Ir": 0.09}, "shortest_distance_to_its_periodic_images_ang": 7.94}, "parts_of_the_energy_eV": {"straining_the_slab": 0.07, "straining_the_adsorbate": 0.03, "joining_the_two_in_those_shapes": -1.83}, "rVV10's_term_within_the_whole_eV": -0.35, "bader_charges_e": {"net_on_the_adsorbate's_atoms": 0.23, "at_its_closest_bonds_before_and_after": {"adsorbate N (which had bonds to 1 C and 2 H)": [-1.04, -1.02], "surface Ir": [-0.07, 0.13]}}, "dipole_of_the_free_adsorbate_debye": 1.26, "work_function_clean_and_covered_eV": [5.63, 4.34], "d_band_centre_of_the_clean_site_from_the_fermi_level_eV": {"Ir": -2.32}, "structure": {"about": "In Å, from the slab's nearest atom, with z along the outward normal.", "cell_ang": [[10.844, 0.0, 0.0], [-5.422, 9.391, 0.0], [0.0, 0.0, 28.0]], "adsorbate": ["C -0.78 0.41 4.42", "C -1.02 0.57 2.93", "N 0.07 -0.05 2.14", "H 0.15 0.90 4.73", "H -1.60 0.87 4.98", "H -0.73 -0.64 4.71", "H -1.95 0.09 2.62", "H -1.08 1.62 2.64", "H 0.96 0.39 2.38", "H 0.16 -1.03 2.38"], "nearest_atoms_of_the_slab": ["Ir 0.00 0.00 0.00", "Ir -2.73 -0.01 -0.10", "Ir -1.36 2.37 -0.09", "Ir 1.37 -2.37 -0.09", "Ir 2.74 0.00 -0.09", "Ir -1.37 -2.37 -0.09", "Ir 1.36 2.37 -0.09", "Ir -4.07 2.35 -0.09", "Ir -4.06 -2.35 -0.09", "Ir 0.00 4.70 -0.09"]}}, "as_the_other_functionals_relaxed_it": {"rev-vdW-DF2": {"lattice_longer_by_percent": 0.6, "bond_from_its_N_to_Ir_ang": 2.16}, "vdW-DF2": {"lattice_longer_by_percent": 4.0, "bond_from_its_N_to_Ir_ang": 2.24}}, "orbital_levels_from_the_vacuum_eV": {"about": "An empty level within 1.2 eV of the vacuum is left out.", "r²SCAN+rVV10": {"free_adsorbate": {"highest_filled": -5.68}}}, "runs_below": "They are those on the slab with its adsorbate, and any that ran out of memory. The references' had like inputs, and are left out with their warnings. The first steps were stopped after six on purpose, which the DFT code can call a failure.", "run_times": ["relaxations with a learned potential, and not DFT (74 atoms): 17 s on one shared H100.", "search for poses with the learned potential PET-MAD-S 1.6.0 and D3 (74 atoms): 509 s on 16 vCPUs (Intel Xeon).", "r²SCAN+rVV10 first steps from several poses in the DFT code, 2 runs (74 atoms): 847 to 1,190 s each on 8 vCPUs (AMD EPYC, Intel Xeon).", "r²SCAN+rVV10 relaxation, 2 runs (74 atoms): 543 to 1,156 s each on 8 vCPUs (AMD EPYC, Intel Xeon).", "r²SCAN+rVV10 single point, 2 runs (74 atoms): 478 to 1,267 s each on 8 vCPUs (AMD EPYC, Intel Xeon).", "rev-vdW-DF2 relaxation (74 atoms): 311 s on 8 vCPUs (AMD EPYC).", "rev-vdW-DF2 single point (74 atoms): 282 s on 8 vCPUs (Intel Xeon).", "vdW-DF2 relaxation (74 atoms): 443 s on 8 vCPUs (AMD EPYC).", "vdW-DF2 single point (74 atoms): 102 s on 8 vCPUs (AMD EPYC)."]}